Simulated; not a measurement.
{"material": "amorphous As₃₉Ge₂₆S₃₅", "nominal_atomic_percent": {"As": 39.0, "Ge": 26.0, "S": 35.0}, "how_its_cells_were_made": "A learned potential (a NEP) cooled 6 melts of about 100 atoms (starting temperature 1200 K) at 0.7 K/ps, under 0.3 GPa, and another, PET-MAD, annealed them. VASP, in r²SCAN+rVV10 without spin, then relaxed each glass's atoms and volume at 0 K. The melts were cooled under a load, which was chosen to bring six trial glasses near their measured densities. So fast a quench leaves more disorder than a real glass has, and the composition may really crystallise or unmix.", "cell": "Number 4 of 6. One cell's values scatter about the glass's.", "atoms_in_the_cell": {"As": 40, "Ge": 27, "S": 36}, "structure": {"method": "A learned potential's quench, last relaxed in r²SCAN+rVV10 by our DFT code.", "cubic_cell_side_angstrom": 13.945, "positions_angstrom": {"As": [[1.18, 1.4, 1.69], [9.24, 4.98, 2.06], [5.48, 2.57, 7.34], [11.77, 13.72, 2.26], [0.89, 13.46, 7.2], [11.31, 9.72, 4.82], [7.75, 13.42, 11.49], [6.9, 8.95, 12.04], [4.7, 13.36, 0.98], [10.68, 11.5, 1.89], [13.34, 12.78, 3.93], [12.75, 10.56, 3.0], [7.59, 1.26, 7.53], [13.11, 12.31, 8.54], [0.17, 2.6, 5.19], [12.98, 1.05, 6.79], [11.54, 13.37, 5.54], [12.3, 6.93, 7.85], [10.61, 8.78, 10.53], [2.24, 1.25, 8.4], [6.75, 8.37, 0.49], [3.67, 12.44, 11.65], [4.58, 11.25, 13.64], [9.06, 10.16, 11.85], [8.06, 11.48, 9.98], [2.28, 13.31, 0.97], [3.46, 0.5, 13.07], [1.75, 1.07, 4.1], [12.46, 9.27, 7.06], [7.6, 6.77, 11.17], [4.23, 0.44, 7.11], [5.83, 5.55, 12.5], [2.0, 8.24, 1.83], [0.37, 10.72, 9.92], [0.33, 11.34, 13.94], [10.99, 1.35, 3.95], [8.14, 3.48, 4.54], [2.14, 2.98, 6.62], [7.16, 10.59, 1.56], [8.57, 1.35, 3.33]], "Ge": [[8.8, 6.99, 0.71], [6.63, 0.73, 9.74], [3.47, 2.65, 3.31], [12.55, 13.66, 10.49], [2.19, 7.1, 12.29], [4.04, 8.44, 6.99], [11.67, 5.09, 1.49], [6.7, 3.29, 12.11], [8.84, 3.27, 6.9], [12.59, 1.46, 0.29], [10.36, 5.81, 6.69], [9.51, 1.22, 11.6], [7.18, 9.66, 6.13], [3.74, 5.58, 11.15], [11.18, 7.57, 3.64], [8.93, 10.18, 3.4], [2.46, 10.08, 0.14], [4.76, 8.76, 3.72], [0.46, 4.56, 11.07], [5.84, 2.94, 4.96], [1.23, 12.18, 11.74], [10.35, 9.81, 8.29], [8.75, 2.67, 1.14], [3.06, 6.24, 8.8], [12.35, 10.33, 11.3], [12.49, 6.23, 13.31], [1.15, 4.81, 7.89]], "S": [[8.38, 5.32, 7.69], [2.68, 3.05, 1.27], [5.24, 10.74, 2.81], [2.99, 8.89, 5.07], [11.23, 1.5, 10.22], [13.88, 6.11, 6.48], [8.68, 3.24, 11.07], [2.82, 9.16, 12.04], [2.51, 3.7, 11.39], [5.26, 13.19, 8.76], [10.05, 1.2, 13.83], [0.49, 6.79, 10.83], [9.3, 6.23, 12.58], [4.37, 4.48, 4.2], [11.47, 12.35, 11.96], [4.06, 7.33, 2.12], [9.79, 11.97, 8.61], [9.52, 6.52, 4.71], [5.41, 10.13, 7.42], [12.78, 6.1, 3.23], [6.72, 2.31, 0.19], [13.12, 4.08, 12.79], [13.09, 9.5, 13.21], [8.55, 8.61, 7.63], [7.96, 11.46, 5.14], [2.47, 8.4, 8.56], [4.75, 6.34, 7.29], [5.27, 1.3, 3.54], [0.53, 0.37, 11.42], [11.05, 3.64, 6.65], [12.34, 3.02, 2.01], [5.27, 2.18, 10.8], [6.59, 7.94, 4.72], [13.54, 3.84, 9.19], [10.53, 8.24, 1.53], [1.31, 6.63, 0.39]]}}, "density": {"method": "The volume that VASP's r²SCAN+rVV10 gave after the learned potential's quench.", "known_error": "It was about 4% under the measured density in 32 chalcogenide glasses and films.", "g_per_cm3": 3.74}, "thermal_conductivity": {"method": "Calculated by the harmonic theory of Allen and Feldman, in r²SCAN+rVV10 without spin, by our plane-wave PAW DFT code. That relaxed the cell's atoms again at its volume, to 0.003 eV/Å, and found its force constants by perturbation theory, at 300 eV and Γ. They were interpolated to 4×4×4 wavevectors, with the long-ranged forces of the Born charges. A mode's diffusivity sums its couplings to the others by the heat flux, and we gave that sum's delta function a Gaussian's standard deviation of 0.54 meV, which is four spacings of the lower half of the modes. The modes have Bose–Einstein statistics, and the structure is frozen at every temperature. Anharmonicity, the long free paths of sound waves, any electrons' heat and a film's interfaces are left out.", "known_error": "It usually reads low, and it failed its check on changes. For about 35 chalcogenide glasses and films at room temperature, it gave a median of about 0.75 of the measured value, and 0.6 to 1.15 for eight in ten. Most bulk selenides read about 0.7, as did Ge₂Sb₂Te₅, the best-measured film, while one laboratory's films and two Te-rich glasses mostly read high. It followed the changes among bulk Ge–Ga–Se glasses, but among like tellurides it did worse than assuming none. Other temperatures are unchecked, and many such glasses soften or crystallise below 600 K.", "at_300_k_w_per_m_k": 0.199, "along_x_y_and_z_at_300_k_w_per_m_k": [0.215, 0.179, 0.202], "by_temperature_w_per_m_k": {"100 K": 0.169, "150 K": 0.185, "200 K": 0.193, "250 K": 0.197, "300 K": 0.199, "400 K": 0.201, "500 K": 0.203, "600 K": 0.203}}, "dielectric_response": {"method": "Perturbation theory in r²SCAN+rVV10 by our DFT code, on one shifted k-point, with the ions' part from the harmonic modes at Γ. One soft mode can dominate that part in a cell.", "known_error": "These weren't checked against measurements, and defect levels in a quenched cell's gap can inflate them. In 99 chalcogenide cells the electronic constant was a median 6% above that of a method in VASP, and the static one 9%. In this cell, the program warned that the k-points may be too few for this response.", "electronic_dielectric_constant": 8.53, "static_dielectric_constant": 11.8, "mean_born_charges_e": {"As": 0.05, "Ge": 2.2, "S": -1.71}}, "run_times": ["r²SCAN+rVV10 relaxation, perturbation theory with a field and Allen–Feldman sums in our DFT code (103 atoms): 837 s on 16 vCPUs (AMD EPYC)."]}